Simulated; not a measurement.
{"formula": "In2BiSb", "space_group": "P-4m2", "property": "Bader charges", "method": {"name": "r²SCAN+rVV10, with Bader's analysis of the density", "program": "our DFT code", "known_error": "In our tests on over 100 crystals, our DFT code's and VASP's mean charges of an element differed by 0.01 e in the median, and by about 0.3 e at most, in perchlorates, where our DFT code's match a calculation with all the electrons."}, "notes": ["A Bader charge is not an oxidation state: in a salt it's usually smaller, and in an alloy it also counts how the atoms share the space.", "Our own script averages the atoms' charges, and gives any maximum of the density on a bond between two like atoms of a non-metal or metalloid to those atoms.", "Electrons between the atoms, as in an electride, count as an atom's unless the density has a maximum there.", "The values leave out spin–orbit coupling."], "caution": "The crystal's structure or ground state is in some doubt; see the notes after the results.", "values": {"mean_charges_e": {"In": 0.48, "Bi": -0.43, "Sb": -0.52}, "mean_basin_volumes_Å3": {"In": 29.0, "Bi": 44.2, "Sb": 42.6}}, "structure": {"cell": {"a": 4.675, "c": 6.628}, "sites": [["In", "2g", 0, 0.5, 0.2566], ["Bi", "1a", 0, 0, 0], ["Sb", "1c", 0.5, 0.5, 0.5]], "relaxed_in": "r²SCAN+rVV10", "starting_structure": "a calculated one from the Alexandria database"}, "ground_state": {"method": "r²SCAN+rVV10", "program": "our DFT code", "energy_above_hull_meV_per_atom": 4, "magnetic_order": "none"}, "notes_on_the_results": {"notes": ["The remaining notes are on the crystal's structure and ground state.", "The ground state's bands, in r²SCAN+rVV10, touch or overlap only slightly, and that functional can close a real gap."]}, "run_times": {"this_property": ["Our DFT code, r²SCAN+rVV10 single point with Bader charges (4 atoms, 1,372 k-points): 26 s on 4 vCPUs (AMD EPYC)."]}}